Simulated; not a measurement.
{"formula": "C12H12Ag2N8Zn", "space_group": "P-42_1c", "property": "band gap", "method": {"name": "HSE06, without phonons or spin–orbit coupling, but for the values that name the coupling", "program": "dft", "known_error": "In our tests on crystals other than halides to which it gave 4 to 6 eV, HSE06 missed 14 measured band gaps by 0.4 eV on average, nearly always too narrow, and 28 edges of absorption by as much, either way."}, "caution": "The crystal's structure or ground state is in some doubt; see the notes after the results.", "structure": {"cell": {"a": 11.285, "c": 5.966}, "sites": [["Ag", "4d", 0, 0.5, 0.1448], ["Zn", "2a", 0, 0, 0], ["C", "8e", 0.0163, 0.245, 0.8123], ["C", "8e", 0.1258, 0.8533, 0.656], ["C", "8e", 0.1218, 0.7427, 0.5613], ["N", "8e", -0.0381, 0.1397, 0.8149], ["N", "8e", 0.0311, 0.6807, 0.6614], ["H", "8e", 0.0724, 0.183, 0.3795], ["H", "8e", 0.091, 0.267, 0.9178], ["H", "8e", 0.1757, 0.7045, 0.4308]], "relaxed_in": "r²SCAN+rVV10", "starting_structure": "a measured one from the Crystallography Open Database"}, "values": {"band_gap_eV": 4.97, "gap_type": "indirect, but nearly direct", "valence_top_at": "M", "conduction_bottom_at": "X", "least_direct_gap_eV": 4.99, "least_direct_gap_at": "X", "band_gap_with_spin_orbit_eV": 4.94}, "ground_state": {"method": "r²SCAN+rVV10", "program": "dft", "energy_above_hull_meV_per_atom": 181, "band_gap_eV": 3.95, "magnetic_order": "none"}, "notes_on_the_results": {"notes": ["At their nearest, the two edges' k-points lie 0.28 Å⁻¹ apart.", "The gap with spin–orbit coupling is HSE06's, less the 0.03 eV that the coupling takes from the gap in r²SCAN on this structure.", "The remaining notes are on the crystal's structure and ground state.", "The crystal's relaxation moved far from the starting structure.", "Its volume ends 6% smaller than in the measured structure from which it began."]}, "run_times": {"this_property": ["HSE06 single point with band energies (70 atoms, 8 k-points, bands at 3 k-points): 41 s on 32 vCPUs (AMD EPYC).", "r²SCAN single point (70 atoms, 12 k-points): 24 s on 4 vCPUs (AMD EPYC).", "r²SCAN single point (70 atoms, 72 k-points): 22 s on 16 vCPUs (AMD EPYC).", "r²SCAN single point with band energies, 2 runs (70 atoms, 12 k-points): 30 s (bands at 25 k-points) and 32 s (bands at 35 k-points) on 16 vCPUs (AMD EPYC).", "r²SCAN+SOC single point with band energies (70 atoms, 12 k-points, with a search for the band edges over many further k-points): 2.6 min on 16 vCPUs (AMD EPYC).", "Together these used 87 vCPU-minutes.", "Of these, the runs added for a study of the band edges with spin–orbit coupling (methods run: r²SCAN, r²SCAN+SOC) used 65 vCPU-minutes.", "A calculation may also rest on runs that weren't added for it."]}}